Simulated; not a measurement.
{"formula": "NH4AlBP2O8(OH)", "space_group": "P2_1/c", "property": "spin–orbit splittings at the band edges", "method": {"name": "r²SCAN with spin–orbit coupling", "program": "dft", "known_error": "In our tests on 11 semiconductors with no atom heavier than tellurium, r²SCAN's split-off energies were typically 5% under the measured ones (in Carrier and Wei, arXiv:cond-mat/0403409), while its gaps are usually too narrow, and its spin splittings have had only one test against measurement (Sakano et al., arXiv:1205.3005)."}, "notes": ["The bands, and so the gap, were made self-consistent with spin–orbit coupling, with no atom moved.", "The crystal has an inversion, which with time reversal keeps every level twofold, so no band's spins are split.", "The remaining notes are on the crystal's structure and ground state.", "The gap in r²SCAN is typically 20 to 30% too narrow, by our tests."], "values": {"r²SCAN_gap_without_the_coupling_eV": 6.1, "r²SCAN_gap_with_the_coupling_eV": 6.1, "valence_top_at": "Γ", "conduction_bottom_at": "Γ", "valence_spin_splitting_meV": 0, "valence_spin_splitting_coefficient_α_eV_Å": 0, "conduction_spin_splitting_meV": 0, "conduction_spin_splitting_coefficient_α_eV_Å": 0}, "structure": {"cell": {"a": 9.318, "b": 8.312, "c": 9.464, "beta": 104.37}, "sites": [["N", "4e", 0.177, 0.0976, 0.0666], ["H", "4e", 0.1034, 0.1847, 0.0179], ["H", "4e", 0.1437, 0.0514, 0.1553], ["H", "4e", 0.1829, 0.0064, -0.0048], ["H", "4e", 0.2792, 0.148, 0.1061], ["H", "4e", 0.3863, 0.0711, 0.4967], ["Al", "4e", 0.2052, 0.6536, 0.9336], ["B", "4e", 0.3329, 0.0572, 0.6963], ["P", "4e", 0.0729, 0.5621, 0.204], ["P", "4e", 0.4139, 0.7391, 0.7261], ["O", "4e", 0.0779, 0.5138, 0.8053], ["O", "4e", 0.0805, 0.6553, 0.067], ["O", "4e", 0.1106, 0.6651, 0.3419], ["O", "4e", 0.1887, 0.079, 0.7273], ["O", "4e", 0.3048, 0.0378, 0.5356], ["O", "4e", 0.344, 0.6313, 0.8195], ["O", "4e", 0.3446, 0.7192, 0.565], ["O", "4e", 0.4121, 0.5818, 0.2732], ["O", "4e", 0.4163, 0.2041, 0.7411]], "relaxed_in": "r²SCAN", "starting_structure": "a measured one from the Crystallography Open Database"}, "ground_state": {"method": "r²SCAN", "program": "dft", "energy_above_hull_meV_per_atom": 0, "magnetic_order": "none"}, "notes_on_the_results": {"notes": ["Without the coupling, neither edge is a threefold level that lies clear of the other bands, so no split-off energy is given."]}, "run_times": {"this_property": ["r²SCAN+SOC single point with band energies (76 atoms, 18 k-points, with a search for the band edges over many further k-points): 56 s on 16 vCPUs (AMD EPYC)."]}}